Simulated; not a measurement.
{"formula": "C4H2N5O6Rb", "space_group": "Pc", "property": "spin–orbit splittings at the band edges", "method": {"name": "r²SCAN with spin–orbit coupling", "program": "dft", "known_error": "In our tests on 11 semiconductors with no atom heavier than tellurium, r²SCAN's split-off energies were typically 5% under the measured ones (in Carrier and Wei, arXiv:cond-mat/0403409), while its gaps are usually too narrow, and its spin splittings have had only one test against measurement (Sakano et al., arXiv:1205.3005)."}, "notes": ["The bands, and so the gap, were made self-consistent with spin–orbit coupling, with no atom moved.", "Coordinates of k are in the reciprocal axes of the conventional cell.", "The remaining notes are on the crystal's structure and ground state.", "The gap in r²SCAN+rVV10 is typically 20 to 30% too narrow, by our tests."], "values": {"r²SCAN_gap_without_the_coupling_eV": 3.07, "r²SCAN_gap_with_the_coupling_eV": 3.07, "valence_top_at": "zone-boundary point k = (0.5, 0.5, 0)", "conduction_bottom_at": "zone-boundary point k = (0.5, 0, 0)", "valence_spin_splitting_meV": 0, "valence_spin_splitting_coefficient_α_eV_Å": "under 0.05", "conduction_spin_splitting_meV": 0, "conduction_spin_splitting_coefficient_α_eV_Å": "under 0.05"}, "structure": {"cell": {"a": 7.883, "b": 5.096, "c": 12.103, "beta": 119.73}, "sites": [["Rb", "2a", -0.0052, 0.2073, 0.001], ["C", "2a", 0.0474, 0.2539, 0.7171], ["C", "2a", 0.2156, 0.4119, 0.8086], ["C", "2a", 0.4372, 0.3053, 0.384], ["C", "2a", 0.5558, 0.4116, 0.6111], ["O", "2a", 0.0074, 0.0602, 0.7727], ["O", "2a", 0.3358, 0.1239, 0.6045], ["O", "2a", 0.6038, 0.1724, 0.7852], ["O", "2a", 0.7126, 0.2214, 0.1098], ["O", "2a", 0.8026, 0.4062, 0.2933], ["O", "2a", 0.9561, 0.3005, 0.6032], ["N", "2a", 0.2943, 0.375, 0.9324], ["N", "2a", 0.2977, 0.3926, 0.2742], ["N", "2a", 0.4374, 0.4428, 0.4804], ["N", "2a", 0.497, 0.2272, 0.6716], ["N", "2a", 0.6958, 0.4028, 0.1764], ["H", "2a", 0.5379, 0.1476, 0.3992], ["H", "2a", 0.8891, 0.0419, 0.2088]], "relaxed_in": "r²SCAN+rVV10", "starting_structure": "a measured one from the Crystallography Open Database"}, "ground_state": {"method": "r²SCAN+rVV10", "program": "dft", "energy_above_hull_meV_per_atom": 517, "magnetic_order": "none"}, "notes_on_the_results": {"notes": ["Without the coupling, neither edge is a threefold level that lies clear of the other bands, so no split-off energy is given.", "Spins at the valence edge: the band's two branches lie within 1 meV of each other. Near the zone-boundary point k = (0.5, 0.5, 0) they have no splitting that is linear in k, or one with a coefficient under 0.05 eV Å.", "Spins at the conduction edge: the band's two branches lie within 1 meV of each other. Near the zone-boundary point k = (0.5, 0, 0) they have no splitting that is linear in k, or one with a coefficient under 0.05 eV Å."]}, "run_times": {"this_property": ["r²SCAN single point (36 atoms, 24 k-points): 31 s on 4 vCPUs (AMD EPYC).", "r²SCAN single point (36 atoms, 96 k-points): 19 s on 16 vCPUs (AMD EPYC).", "r²SCAN single point with band energies, 3 runs (36 atoms, 24 k-points): from 12 s (bands at 10 k-points) to 25 s (bands at 73 k-points) on 16 vCPUs (AMD EPYC), summing to 58 s.", "r²SCAN+SOC single point with band energies (36 atoms, 24 k-points, with a search for the band edges over many further k-points): 1.9 min on 16 vCPUs (AMD EPYC).", "Together these used 53 vCPU-minutes."]}}